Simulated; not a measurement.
{"formula": "ZrRh6Al5", "space_group": "Cmmm", "property": "Bader charges", "method": {"name": "r²SCAN, with Bader's analysis of the density", "program": "our DFT code", "known_error": "In our tests on over 100 crystals, our DFT code's and VASP's mean charges of an element differed by 0.01 e in the median, and by about 0.3 e at most, in perchlorates, where our DFT code's match a calculation with all the electrons."}, "notes": ["Sites are numbered by element in the order of the structure's list, and are given only where an element's atoms differ by 0.05 e or more.", "A Bader charge is not an oxidation state: in a salt it's usually smaller, and in an alloy it also counts how the atoms share the space.", "Our own script averages the atoms' charges, and gives any maximum of the density on a bond between two like atoms of a non-metal or metalloid to those atoms.", "Electrons between the atoms, as in an electride, count as an atom's unless the density has a maximum there."], "values": {"mean_charges_e": {"Zr": 1.7, "Rh": -1.9, "Al": 1.94}, "charges_of_unlike_sites_e": {"Rh1": -1.86, "Rh2": -1.92, "Al1": 1.97, "Al2": 1.83, "Al3": 2.03}, "mean_basin_volumes_Å3": {"Zr": 11.6, "Rh": 21.3, "Al": 5.8}}, "structure": {"cell": {"a": 4.227, "b": 12.687, "c": 6.278}, "sites": [["Zr", "2a", 0, 0, 0], ["Rh", "4l", 0, 0.5, 0.2632], ["Rh", "8n", 0, 0.1695, 0.2573], ["Al", "2d", 0, 0, 0.5], ["Al", "4i", 0, 0.3287, 0], ["Al", "4j", 0, 0.3344, 0.5]], "relaxed_in": "r²SCAN", "starting_structure": "a calculated one from the Alexandria database"}, "ground_state": {"method": "r²SCAN", "program": "our DFT code", "energy_above_hull_meV_per_atom": 28, "magnetic_order": "none"}, "run_times": {"this_property": ["Our DFT code, r²SCAN single point with Bader charges (12 atoms, 540 k-points): 14 s on 16 vCPUs (AMD EPYC)."]}}